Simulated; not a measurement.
{"formula": "Rb3Np3VS8", "space_group": "R-3m", "property": "band gap", "method": {"name": "HSE06, without phonons or spin–orbit coupling", "program": "dft", "known_error": "We have no test on such magnets, and in our tests on four magnetic dioxides of actinides HSE06 missed the measured gap by 0.3 eV on average."}, "notes": ["The least direct gap is taken within one spin.", "HSE06 can open a false gap in a magnetic chalcogenide, pnictide or intermetallic compound of V, Cr, Fe, Co or Ni that is really a metal, or make a real gap far too wide: in one of our tests three times the measured one.", "HSE06 with spin–orbit coupling isn't set up here for magnets.", "Spin–orbit coupling, which is left out, splits a partly filled f shell, and may change this gap markedly.", "Coordinates of k are in the reciprocal axes of the conventional cell.", "The remaining notes are on the crystal's structure and ground state.", "A partly filled 5f shell has several states in r²SCAN, and a calculation can end in one that is up to 0.1 eV per atom above the lowest, with another gap and another ranking of the magnetic orders.", "The ground state's moments on neptunium are the spins alone, without the orbital moments that spin–orbit coupling brings. The real moments on neptunium, and their order, may be quite different, or they may vanish.", "r²SCAN puts the filled 5f levels of neptunium too high and the empty ones too low, so the real gap may be much wider than r²SCAN's.", "The ground state's two gaps alone don't show whether spin–orbit coupling has inverted the bands.", "r²SCAN+rVV10 can choose the wrong magnetic order, or give one to a crystal that really has none."], "caution": "The crystal's structure or ground state is in some doubt; see the notes after the results.", "structure": {"cell": {"a": 7.919, "c": 23.248}, "sites": [["Rb", "9d", 0.5, 0, 0.5], ["Np", "9e", 0.5, 0, 0], ["V", "3a", 0, 0, 0], ["S", "6c", 0, 0, 0.2673], ["S", "18h", 0.159, 0.841, 0.0608]], "relaxed_in": "r²SCAN+rVV10", "starting_structure": "a calculated one from the Alexandria database"}, "values": {"band_gap_eV": 1.17, "gap_type": "indirect", "valence_top_at": "zone-boundary point k = (0, 0.5, 1)", "conduction_bottom_at": "zone-boundary point k = (0.5, 0, 0.5)", "least_direct_gap_eV": 1.23, "least_direct_gap_at": "zone-boundary point k = (0, 0.5, 1)", "band_gap_with_spin_orbit_eV": null}, "ground_state": {"method": "r²SCAN+rVV10", "program": "dft", "energy_above_hull_meV_per_atom": 47, "band_gap_eV": 0.32, "band_gap_with_spin_orbit_eV": 0.16, "magnetic_order": "ferromagnetic", "kind_of_order_is_decided_in_this_method": false}, "notes_on_the_results": {"notes": ["Both edges belong to the majority spin.", "The remaining notes are on the crystal's structure and ground state.", "The magnetic order is undecided, since an order that lay near or below parallel spins in rougher runs has no final run on this structure.", "A distortion to a lower symmetry strains the crystal by up to 0.4% and shifts atoms by up to 0.04 Å, which is averaged out in the structure that is given."]}, "run_times": {"this_property": ["HSE06 single point with band energies, 2 runs (15 atoms, 3×3×3 k-mesh, bands at 5 k-points, spin-polarised): 12 to 44 min each on 16 vCPUs (Intel Xeon).", "PBEsol+U single point, 6 runs (15 atoms, 9 k-points, spin-polarised): 11 s to 1.9 min each on 4 vCPUs (AMD EPYC), summing to 3.5 min.", "PBEsol+U search for the lowest filling of the orbitals (15 atoms, 9 k-points, spin-polarised, light settings): 3.5 min on 4 vCPUs (AMD EPYC).", "Together these used 15 vCPU-hours."]}}